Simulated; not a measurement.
{"formula": "MgHfRhCu", "space_group": "F-43m", "property": "Bader charges", "method": {"name": "r²SCAN, with Bader's analysis of the density", "program": "our DFT code", "known_error": "In our tests on over 100 crystals, our DFT code's and VASP's mean charges of an element differed by 0.01 e in the median, and by about 0.3 e at most, in perchlorates, where our DFT code's match a calculation with all the electrons."}, "notes": ["A Bader charge is not an oxidation state: in a salt it's usually smaller, and in an alloy it also counts how the atoms share the space.", "Our own script averages the atoms' charges, and gives any maximum of the density on a bond between two like atoms of a non-metal or metalloid to those atoms.", "Electrons between the atoms, as in an electride, count as an atom's unless the density has a maximum there.", "The values leave out spin–orbit coupling."], "structure": {"cell": {"a": 6.343}, "sites": [["Mg", "4a", 0, 0, 0], ["Hf", "4b", 0.5, 0.5, 0.5], ["Rh", "4c", 0.25, 0.25, 0.25], ["Cu", "4d", 0.75, 0.75, 0.75]], "relaxed_in": "r²SCAN", "starting_structure": "a calculated one from the Alexandria database"}, "values": {"mean_charges_e": {"Mg": 1.58, "Hf": 1.55, "Rh": -2.08, "Cu": -1.05}, "mean_basin_volumes_Å3": {"Mg": 5.4, "Hf": 14.1, "Rh": 25.8, "Cu": 18.5}}, "ground_state": {"method": "r²SCAN", "program": "our DFT code", "energy_above_hull_meV_per_atom": 75, "magnetic_order": "none"}, "run_times": {"this_property": ["Our DFT code, r²SCAN single point with Bader charges (4 atoms, 15×15×15 k-mesh): 32 s on 4 vCPUs (Intel Xeon)."]}}